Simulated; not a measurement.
{"formula": "Nb2SiTe4", "space_group": "P2_1/c", "property": "point defect", "of": {"defect": "O on Te's site", "site": ["Te", "4e", 0.1156, 0.733, 0.8808]}, "method": {"name": "HSE06 supercell at one k-point, with the atoms held where r²SCAN+rVV10 left them after a search in PBEsol, and corrected for its size", "program": "VASP 6.6.1, with our DFT code for the band gap and the permittivities, and pydefect 0.10.1 for the correction"}, "notes": ["VASP then ran HSE06 on one of the defect's structures and on the perfect cell, with the atoms held. Those are the states that were stable in r²SCAN or might become so, and the hybrid hasn't tested any other charge. The valence-band top is the perfect cell's highest level, moved by r²SCAN's step from its k-point to the true top, and the gap of 0.4 eV is HSE06's by our DFT code. These values leave out spin–orbit coupling, which hardly changes the ground state's gap.", "An electron that might trap itself beside it wasn't sought. Only the nearest neighbours are listed, so longer bonds may be left out."], "caution": "Some of these results are doubtful; see the notes after them.", "values": {"host_band_gap_eV": 0.38, "stable_charges": [0], "transition_levels": []}, "structure": {"cell": {"a": 6.36, "b": 7.924, "c": 15.003, "beta": 106.88}, "sites": [["Nb", "4e", 0.1466, 0.0367, 0.2497], ["Nb", "4e", 0.3536, 0.7124, 0.2501], ["Si", "4e", 0.2499, 0.1255, 0.7503], ["Te", "4e", 0.0631, 0.2347, 0.881], ["Te", "4e", 0.1156, 0.733, 0.8808], ["Te", "4e", 0.3845, 0.5176, 0.6188], ["Te", "4e", 0.4362, 0.017, 0.6193]], "relaxed_in": "r²SCAN+rVV10", "starting_structure": "a calculated one from the Materials Project"}, "ground_state": {"method": "r²SCAN+rVV10", "program": "our DFT code", "energy_above_hull_meV_per_atom": 0, "magnetic_order": "none"}, "notes_on_the_results": {"notes": ["Charges from +2 to −2 were calculated, in a supercell of 56 atoms whose images lie 10.2 Å apart. There, at one mean-value k-point, away from Γ, VASP relaxed 18 defect structures with PBEsol, and then, with r²SCAN+rVV10, the best at each charge that the defect held. A relaxation stops, often at its first step in the second functional, once it is predicted to gain under 4 meV more in the first or 8 meV in the second, and that gain is counted. One that runs out of steps may have up to 50 meV left. The size correction (after Kumagai and Oba) uses a static permittivity of 9 to 23 by axis, from our DFT code's perturbation theory with r²SCAN. That functional gives this crystal a direct gap of only 0.41 eV, so the permittivity is a rough one, from a coarse k-mesh that avoids the points of high symmetry. Of three sites it is on the one that is lowest at a charge of 0, by 0.01 and 0.02 eV in PBEsol. Its other charges were started only there, and on another site its levels may differ. Of the four sites that Te has, only three were calculated.", "The defect is neutral at every Fermi level, with no level found in the gap. No positive state was found to be stable in the gap. No negative state was found to be stable in the gap.", "Counting from the valence-band top, the study from r²SCAN+rVV10's energies, in the same gap, has no level in the gap.", "At a charge of 0, it has 1 Si at 1.84 Å and 3 Nb at 2.32 to 2.42 Å, where Te had 1 Si at 2.71 Å and 3 Nb at 2.84 to 2.95 Å, and lies 1.0 Å off the site.", "The remaining notes are on the crystal's structure and ground state.", "The ground state's band edges weren't searched for again with spin–orbit coupling, so its gap with that may be too wide.", "In r²SCAN+rVV10, a gap as narrow as this crystal's is often half the real one, or less."], "on_the_method": {"known_error": "This sort of defect wasn't checked systematically, but donors' levels deeper than 0.1 eV were 0.3 eV from measured ones on average, and anion vacancies' 0.5 eV."}}, "run_times": {"this_property": ["Our DFT code, r²SCAN single point (28 atoms, 18 k-points): 20 s on 4 vCPUs (AMD EPYC).", "Our DFT code, r²SCAN single point (28 atoms, 60 k-points): 23 s on 16 vCPUs (AMD EPYC).", "Our DFT code, r²SCAN single point with band energies, 2 runs (28 atoms, 36 k-points): 29 s (bands at 26 k-points) and 50 s (bands at 92 k-points) on 16 vCPUs (AMD EPYC).", "Our DFT code, HSE06 single point with band energies, 3 runs (28 atoms, 16 k-points): from 5.5 min (bands at 3 k-points) to 8.8 min (bands at 9 k-points) on 32 vCPUs (AMD EPYC), summing to 23 min.", "Our DFT code, HSE06 single point (28 atoms, 16 k-points): 3.8 min on 32 vCPUs (AMD EPYC).", "Our DFT code, r²SCAN single point with band energies (28 atoms, 30 k-points, bands at 4 k-points): 14 s on 16 vCPUs (AMD EPYC).", "Our DFT code, r²SCAN DFPT permittivity and Born charges with their ground state (28 atoms, 18 k-points): 17 min on 16 vCPUs (AMD EPYC).", "Our DFT code, r²SCAN DFPT Γ-point phonons with their ground state (28 atoms, 18 k-points): 2.8 h on 16 vCPUs (AMD EPYC).", "pydefect, finite-size charge corrections, 13 runs: 2 to 3 s each on 4 vCPUs (AMD EPYC), summing to 34 s.", "Its runs, timed or not, include those on the perfect crystal, and the semilocal search for the defect's structures."]}}